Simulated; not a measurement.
{"property": "core-level binding energies and their shifts (XPS)", "surface": "Ir(111), with a quarter layer of O in fcc hollows (2×2)", "species": "InMe3 (trimethylindium), adsorbed whole. Its In is bonded to 3 Ir of the surface, in a hollow with an atom of the next layer beneath it.", "structure_from": "r²SCAN+rVV10 in our DFT code relaxed it, after a search with a learned potential. It's the lowest structure found in which the adsorbate stays whole, but the search also met a lower product of a reaction. In that functional it lies at -1.23 eV from the clean slab and the free adsorbate.", "series": ["Core levels after adsorption of the compounds MMe3 on Ir(111), with a quarter layer of O in fcc hollows (2×2), changing the central atom M", "Core levels after adsorption of InMe3 on metals with adsorbed O, changing the metal, with its usual cover of O"], "slab": "The slab was cut from the bulk crystal, with 4 atomic layers. The lowest 2 are held at the bulk's places. Here its cell has 64 Ir, 4 O, In, 3 C and 9 H in all, on 1.02 nm², which makes 0.98 of the added species per nm².", "definition": "A binding energy is the energy that takes one electron out of that atom's core shell, with the other electrons relaxed and the nuclei held, as in the main line of an X-ray photoelectron spectrum (XPS). It counts from the Fermi level. For a shift from a gas, the clean face's work function is added. A shift is this line less the other, so that a positive one is a higher binding energy. Its initial-state part is the change in the depth of the shell's Kohn–Sham level without a hole, and its final-state part is the rest, which is negative where the hole is better screened. Satellites, multiplets and vibrations are left out.", "method": "Plane-wave PAW DFT in VASP 6.6.1, in r²SCAN, RPBE and PBEsol, all on that one structure, with a cutoff of 450 eV, real-space projectors, Gaussian smearing of 0.15 eV, a shifted 3×3 mesh, and the Coulomb kernel cut off across the vacuum. The PAW files are Ir, O, In_d, C and H. Each energy is the difference of two self-consistent total energies, with and without the hole (ΔSCF). The hole is spherical and has no spin, and the rest of the core is frozen. The runs have no spin. The electron goes to the Fermi level. Our own classical correction, for a charge and its mirror image with the calculated dipole, takes out the repulsion of the hole's periodic images. Charges are Bader's, from critic2, and count the hole's own. They're only a rough guide to a shift, since a hole makes its atom's basin swell, and the border between two atoms of one element moves easily. So a species' gain of Bader electrons overstates what the hole draws from the slab, most of all where its atom is bonded to the surface. A bond here is a distance within about 0.4 Å of the sum of two covalent radii.", "scale": "The calculation gives only differences, so each functional is made to match one measured line of each element, which no shift depends on: In 3d5/2 at 443.9 eV from the Fermi level in indium (as given by the X-Ray Data Booklet); C 1s at 290.84 eV in CH4 gas (as given by Wang and Chong, 2025); Ir 4f7/2 at 60.8 eV from the Fermi level in iridium (as given by the X-Ray Data Booklet).", "known_errors": "Our lab check was on faces of metals, clean and with atoms or small molecules. r²SCAN missed 19 measured shifts of the substrate's own top atoms by 0.07 eV on average, or 20% of their mean size (RPBE by 0.06 eV and PBEsol by 0.06 eV), and by 0.1 at most, and had the right sign in 15 of the 15 of 0.2 eV or more. It missed 34 binding energies by 0.20 eV on average, or 0.05% (RPBE by 0.26 eV and PBEsol by 0.27 eV), and by 0.7 at most. In a change of those from one species or surface to another it missed by 0.29 eV, or 23% of the changes' mean size. That met our own marks. It had no case like this one, with such a species on this sort of substrate, so these values' errors may be larger. The scale of In is set in a metallic crystal, and carries over to other materials less well. On such scales r²SCAN's binding energies of gases were off from measurements by -0.1 to +0.1 eV for Sn, -1.2 to -0.3 eV for Ti, -1.1 to -0.3 eV for Cr, +0.3 to +0.4 eV for Fe and +0.2 to +0.9 eV for Co (at most 0.3%), and no other element was tested. A distance between such a line and another element's has that error too, and shifts between like compounds should be surer. On the molecules by which we chose the PAW files, r²SCAN's shifts differed on average from those of all-electron PySCF, whose whole core relaxes, by 0.04 eV for In (2%; 3 molecules; 0.08 eV in the final-state part alone) and 0.05 eV for C (1%; 10 molecules; 0.03 eV in the final-state part alone). No all-electron calculation has tested the frozen core of Ir. In tests on Al, Cu or Ru, a line moved by 0.02 eV on average and 0.07 at most with the holes twice as far apart, at the same coverage (6 holes, in PBEsol); by 0.01 eV on average and 0.02 at most with a finer k-mesh (6 holes, in PBEsol); by 0.04 eV on average and 0.14 at most with a cutoff of 600 eV and exact projectors (6 holes, in r²SCAN). At the top of a tall species the holes' distance moved one by 0.11 eV. No thicker slab of a metal was tested. No shift of a surface species from a free molecule was checked against measurements, and such a one also has the error of the face's vacuum level. The lines are for this coverage, and include the field of the species in the other cells. In three PBEsol tests outside metals, a quarter of the coverage moved a line by 0.14 to 0.37 eV, or 14 to 27% of the species' change to the vacuum level. A line also depends on its structure: bonds 0.02 Å shorter moved one molecule's Hf 4f by 0.22 eV.", "substrate": {"about": "Its own lines are of a hole in a supercell of 64 atoms of the bulk crystal, at the slab's calculated lattice. The scales' crystals have lattices of their own, so even a pure metal's line can differ a little from the one that sets its scale.", "binding_energy_eV": {"Ir 4f7/2": {"r²SCAN": 60.81, "RPBE": 60.81, "PBEsol": 60.81}}, "clean_face's_work_function_eV": {"r²SCAN": 5.71, "RPBE": 5.47, "PBEsol": 5.73}, "work_function_with_the_species_in_r²SCAN_eV": 5.46}, "lines": [{"line": "In 3d5/2", "atom": "In1", "which_is": "In in InMe3, bonded to 3 C, and to 3 Ir of the surface", "atoms_like_it_with_itself": 1, "bond_lengths_ang": {"C": [2.2, 2.2, 2.21], "surface Ir": [3.16, 3.17, 3.17]}, "height_over_the_clean_face's_outermost_heavy_atom_ang": 1.6, "binding_energy_eV": {"r²SCAN": 442.53, "RPBE": 442.6, "PBEsol": 442.59}, "shifts": [{"from": "free InMe3's In bonded to 3 C", "eV": {"r²SCAN": -2.25, "RPBE": -2.33, "PBEsol": -2.18}, "initial-state_part_in_r²SCAN_eV": 0.37, "final-state_part_in_r²SCAN_eV": -2.62}], "in_r²SCAN": {"bader_charge_without_and_with_the_hole_e": [1.14, 1.43], "species'_gain_of_bader_electrons_with_the_hole": 0.58, "correction_for_the_hole's_images_already_included_eV": -0.03}}, {"line": "C 1s", "atom": "C2", "which_is": "C in InMe3, bonded to 3 H and In", "atoms_like_it_with_itself": 3, "bond_lengths_ang": {"H": [1.09, 1.09, 1.1], "In": [2.2]}, "height_over_the_clean_face's_outermost_heavy_atom_ang": 2.0, "binding_energy_eV": {"r²SCAN": 281.88, "RPBE": 282.03, "PBEsol": 282.05}, "shifts": [{"from": "free InMe3's C bonded to 3 H and In", "eV": {"r²SCAN": -1.75, "RPBE": -1.83, "PBEsol": -1.69}, "initial-state_part_in_r²SCAN_eV": 0.59, "final-state_part_in_r²SCAN_eV": -2.34}], "in_r²SCAN": {"bader_charge_without_and_with_the_hole_e": [-0.36, -1.21], "species'_gain_of_bader_electrons_with_the_hole": 0.42, "correction_for_the_hole's_images_already_included_eV": -0.07}}, {"line": "Ir 4f7/2", "atom": "Ir3", "which_is": "surface Ir bonded to O and 9 Ir, and to In of the species", "atoms_like_it_with_itself": 3, "bond_lengths_ang": {"O": [2.04], "Ir": "2.59 to 2.84", "species In": [3.17]}, "height_over_the_clean_face's_outermost_heavy_atom_ang": -1.2, "binding_energy_eV": {"r²SCAN": 60.69, "RPBE": 60.7, "PBEsol": 60.71}, "shifts": [{"from": "the substrate's own line", "eV": {"r²SCAN": -0.12, "RPBE": -0.11, "PBEsol": -0.1}, "initial-state_part_in_r²SCAN_eV": -0.14, "final-state_part_in_r²SCAN_eV": 0.02}], "in_r²SCAN": {"bader_charge_without_and_with_the_hole_e": [0.17, 0.01], "correction_for_the_hole's_images_already_included_eV": 0.0}}], "agreement_of_the_functionals": {"shifts_whose_sign_they_agree_on": 3, "shifts_whose_sign_they_disagree_on": 0, "their_mean_span": "0.11 eV, or 8% of the shifts' mean size"}, "clean_face's_top_atoms'_binding_energies_in_r²SCAN_eV": ["Ir bonded to O and 9 Ir, 1.2 Å deep: 60.71", "Ir bonded to 9 Ir, 1.3 Å deep: 60.08", "Ir bonded to 12 Ir, 3.4 Å deep: 60.88"], "structure": {"about": "In Å, with z along the outward normal. The atoms with lines are numbered, and the rest of the species and the slab's nearest atoms follow.", "cell_ang": [[10.844, 0.0, 0.0], [-5.422, 9.391, 0.0], [0.0, 0.0, 21.0]], "atoms": ["In1 0.00 0.00 0.00", "C2 -0.08 -2.17 0.37", "Ir3 -1.31 -0.75 -2.79", "C 1.86 1.12 0.37", "H 1.71 2.16 0.08", "H 2.68 0.67 -0.19", "H 2.12 1.07 1.44", "C -1.86 1.13 0.35", "H -1.70 2.17 0.06", "H -2.14 1.09 1.41", "H -2.67 0.69 -0.24", "H 0.68 -2.67 -0.24", "H 0.14 -2.38 1.42", "H -1.07 -2.54 0.12", "O -2.74 -1.57 -1.60", "O -5.43 -6.23 -1.60", "Ir 1.28 -0.74 -2.79", "Ir -0.01 1.51 -2.79", "O 2.72 -1.57 -1.59", "Ir -0.01 0.00 -5.02", "Ir -2.73 1.57 -2.85", "Ir -0.01 -3.13 -2.85", "Ir -2.72 0.01 -5.04", "Ir -1.36 -2.35 -5.04", "Ir -8.14 1.57 -2.85", "Ir -2.72 -3.19 -2.79", "Ir -4.15 -0.74 -2.79", "Ir -6.73 -0.74 -2.79", "Ir 2.70 -3.20 -2.79", "Ir 3.99 -5.43 -2.79", "Ir -4.02 -5.43 -2.79"]}, "run_times": ["the ground state of a slab in VASP, in PBEsol and then RPBE and then r²SCAN (81 atoms): 3,152 s on 16 vCPUs (AMD EPYC).", "a core hole of a slab in VASP, in PBEsol and then RPBE and then r²SCAN, 3 runs (81 atoms): 2,548 to 3,093 s each on 16 vCPUs (AMD EPYC, Intel Xeon)."]}